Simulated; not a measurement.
{"formula": "Ni6BAs2", "space_group": "P-62m", "property": "relaxed structure and formation energy", "method": {"name": "r²SCAN", "program": "dft", "known_error": "On compounds other than oxides and halides in our tests, it missed measured formation enthalpies by 0.06 eV per atom and volumes by 1.6% on average. Its competing phases and elements may have used any of our builds. Put on one zero, their energies agreed within 0.13 meV per atom in nine of ten, but about one magnetic run in fifty ended in another state."}, "notes": ["A learned potential took the relaxation's first steps, and DFT finished it. No distortion of lower symmetry was looked for, except any that an order of spins or orbitals brings, so the crystal may be unstable against one.", "The hull is built from a list of measured and predicted phases of these elements, in the same method. Most of those were relaxed by a learned potential and then loosely by DFT, which in a few left the potential's cell as it was.", "In our tests the cohesive energies of 22 transition metals missed by 0.4 eV per atom on average, and a compound carries its elements' errors in proportion.", "The states at the Fermi level are averaged over about 0.1 eV.", "A label such as Ni1 counts that element's sites, in the structure's order.", "Our list of phases has no other structure of this formula, so none was compared."], "values": {"formation_energy_eV_per_atom": -0.272, "energy_above_hull_meV_per_atom": 0, "cohesive_energy_eV_per_atom": 4.7, "band_gap_eV": 0.0, "states_at_fermi_level_per_eV_per_atom": 0.25, "unenhanced_sommerfeld_coefficient_mJ_per_K2_per_mol_of_atoms": 0.6, "density_g_per_cm3": 8.73, "volume_Å3_per_atom": 10.84, "magnetic_order": "none", "dimensions_of_bonding": 3, "is_polar": false, "nearest_neighbours_Å": {"Ni–B": 2.13, "Ni–As": 2.32}, "neighbours": {"Ni1": "1 B at 2.26 Å, 4 As at 2.45 Å and 6 Ni (4 at 2.53 and 2 at 2.78 Å)", "Ni2": "2 B at 2.13 Å, 2 As at 2.32 Å and 8 Ni (2 at 2.49, 4 at 2.53 and 2 at 2.78 Å) [NiB₂As₂ tetrahedron, angles 95 to 117°]", "B": "9 Ni (6 at 2.13 and 3 at 2.26 Å) [BNi₉ tricapped trigonal prism]", "As": "9 Ni (3 at 2.32 and 6 at 2.45 Å)"}, "lowest_mixture_of_other_formulas": [{"formula": "Ni11As8", "space_group": "P4_12_12", "share_of_atoms": 0.463, "formation_energy_eV_per_atom": -0.309, "structure_is_from": "the Materials Project"}, {"formula": "Ni3B", "space_group": "Pnma", "share_of_atoms": 0.444, "formation_energy_eV_per_atom": -0.241, "structure_is_from": "the Materials Project"}, {"formula": "Ni12As5", "space_group": "I4/m", "share_of_atoms": 0.092, "formation_energy_eV_per_atom": -0.224, "structure_is_by_analogy": true}], "energy_above_that_mixture_meV_per_atom": -1}, "structure": {"cell": {"a": 5.975, "c": 3.155}, "sites": [["Ni", "3f", 0.3776, 0, 0], ["Ni", "3g", 0.7598, 0, 0.5], ["B", "1a", 0, 0, 0], ["As", "2d", "1/3", "2/3", 0.5]], "relaxed_in": "r²SCAN", "before_relaxation": {"source": "a calculated one from the Open Quantum Materials Database", "space_group": "P-62m", "cell": {"a": 6.092, "c": 3.135}, "sites": [["Ni", "3f", 0.3781, 0, 0], ["Ni", "3g", 0.7604, 0, 0.5], ["B", "1a", 0, 0, 0], ["As", "2d", "1/3", "2/3", 0.5]]}}, "notes_on_the_results": {"notes": ["Through its 4 As, Ni1 shares edges with 8 Ni, and corners with 16 Ni (Ni–As–Ni 64 to 140°). Through its 2 As, Ni2 shares edges with 2 Ni, and corners with 12 Ni (Ni–As–Ni 64 to 140°). That count leaves out B.", "The formation energy is relative to ferromagnetic fcc Ni, α-rhombohedral B and black As (not its usual form).", "The relaxed crystal is itself among the listed phases, one from OQMD.", "No lower state came from starting with parallel spins."]}, "run_times": {"relaxation_and_ground_state": ["The learned potential PET-OMat, first guess at the structure, which DFT may not use (9 atoms): 10 s on 4 vCPUs (Intel Xeon).", "r²SCAN single point, 5 runs (9 atoms): from 8 s (112 k-points, spin-polarised) to 41 s (1,296 k-points) on 4 vCPUs, summing to 90 s.", "r²SCAN relaxation (9 atoms, 588 k-points, 6 steps): 29 s on 4 vCPUs (Intel Xeon Platinum 8375C).", "r²SCAN single point with band energies (9 atoms, 637 k-points, bands at 200 k-points): 20 s on 4 vCPUs (AMD EPYC 9R45).", "Together these used 9.9 vCPU-minutes."]}}